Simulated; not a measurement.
{"property": "migration barrier, by several methods", "host": "GeO2", "host_structure": "rutile", "defect": "interstitial P", "charge": 5, "unpaired_electrons": 0, "definition": "The highest point of the lowest path that was found on which the guest can travel without end in at least one direction, counted from the defect's lowest form (a form is a relaxed local minimum), at a fixed charge and spin. As for diffusion in equilibrium, the path needn't pass through that form, though a guest that starts there has to get out of it first. The guest may take a host atom's site while that atom stays beside it (within 3.3 Å for the lowest form, unless the path has a lower one, and about 4.7 Å on the way, or 0.3 Å more in the larger cell). It leaves out the energy to form the defect, and any trapping at others. That path is r²SCAN's, for travel along [0 0 1]. A rough first look in r²SCAN tried the charges +5, +3, +1 and −1. This one was taken as the lowest of those over part of the gap. It needn't be the stable one at a given Fermi level.", "in_every_method": "The structures are r²SCAN's, in fixed supercells on the host's r²SCAN lattice, and the other methods' values are at those. A method shares the doubts of those that it builds on. There is no zero-point, thermal or spin–orbit term, and the two functionals have no added dispersion term. The values are for supercells with no spin polarisation, and a state with opposite moments on two parts of the defect can be lower. A charged cell has a uniform background, and no correction, which would nearly cancel in a barrier.", "check_against_measurements": "The only measured barriers of interstitials in oxides were of H, Li and He in TiO₂, SnO₂ and In₂O₃. The methods agreed far better with each other than with those. The search can miss a lower form or path, which no later method would mend, and a measured barrier can include trapping or be along a harder direction.", "methods": [{"method": "r²SCAN", "program": "dft", "how": "Plane-wave PAW DFT, on the host's r²SCAN lattice, with the supercell fixed and all atoms free. Forms were relaxed from many starts and joined by climbing-image elastic bands, in r²SCAN at 420 eV, in 96 sites with one mean-value k-point. The search then went on from its low forms and hops in 288 sites with one mean-value k-point. In all it took 115 relaxations and 92 bands in r²SCAN. r²SCAN's barrier is from single points on the deciding structures, at 520 eV with 2×2×2 k-points. Those runs were made earlier, and aren't among the times below.", "known_error": "It missed 5 measured barriers in oxides by 0.42 eV on average (at worst 1.16 too low).", "doubts": ["Some of these results are doubtful; see the notes after them."], "barrier_eV": 1.69, "notes_on_the_results": {"doubts": ["r²SCAN's barrier changed by +0.40 eV from the smaller supercell to the larger, so it may not be converged in the cell's size."]}}, {"method": "HSE06", "program": "dft", "how": "r²SCAN's value, plus the change from r²SCAN to HSE06 in self-consistent single points, in 96 sites at 520 eV with one mean-value k-point.", "known_error": "It missed 5 measured barriers in oxides by 0.44 eV on average (at worst 1.17 too low).", "doubts": ["Some of these results are doubtful; see the notes after them."], "barrier_eV": 1.67, "notes_on_the_results": {"doubts": ["r²SCAN's value in the smaller cell, where this and the later corrections are taken, differs from the larger cell's by 0.40 eV."]}}, {"method": "RPA+ on r²SCAN's orbitals", "program": "dft", "how": "r²SCAN's value, plus the change from r²SCAN to exact exchange with random-phase correlation and a local short-range correction, evaluated once on r²SCAN's orbitals. That is for the whole cell of 96 sites at 500 eV, without the cores' correlation, at the one k-point (½, ½, 0).", "known_error": "It missed 5 measured barriers in oxides by 0.47 eV on average (at worst 1.16 too low). Another k-point moved its change by up to 0.24 eV in a test with a small gap, and by 0.03 or less in four others.", "barrier_eV": 1.74, "each_run_with_its_scf": ["30.6 minutes on 32 vCPUs, with 27 GiB", "26.0 minutes on 32 vCPUs, with 27 GiB"]}, {"method": "RPA+ on HSE06's orbitals", "program": "dft", "how": "HSE06's value, plus the change from HSE06 to exact exchange with random-phase correlation and a local short-range correction, evaluated once on HSE06's orbitals. That is for the whole cell of 96 sites at 500 eV, without the cores' correlation, at the one k-point (½, ½, 0).", "known_error": "It missed 5 measured barriers in oxides by 0.47 eV on average (at worst 1.16 too low). Other k-points moved its change by up to 0.05 eV in five hops in Si and Ge.", "barrier_eV": 1.73, "each_run_with_its_scf": ["33.0 minutes on 32 vCPUs, with 39 GiB", "36.4 minutes on 32 vCPUs, with 39 GiB"]}, {"method": "CCSD(T) embedded in RPA+", "program": "dft", "how": "The value in RPA+ on HSE06's orbitals, plus the change when coupled cluster with singles, doubles and perturbative triples replaces it for 82 electrons on and around 1 P, 1 Ge and 9 O, in the same cell and at the same k-point. It keeps about 8 to 11 virtual natural orbitals for each occupied one, with an MP2 correction for more. The rest of the crystal stays in RPA+.", "known_error": "It missed 5 measured barriers in oxides by 0.46 eV on average (at worst 1.13 too low). A larger region or more virtual orbitals moved it by up to 0.03 eV in five simple closed-shell hops.", "barrier_eV": 1.72, "each_run_with_its_scf_and_rpa": ["92.5 minutes on 60 vCPUs, with 47 GiB", "132.2 minutes on 60 vCPUs, with 48 GiB"]}], "warnings_in_those_runs": {"correlation_precision": "With these settings, the correlated method runs partly below double precision."}, "structures": {"about": "r²SCAN's places in the smaller cell, in Å, of the atoms near the change, at the minimum and then at the saddle, where like atoms are paired by nearness. The saddle needn't lie beside the minimum, so the arrows needn't show a single hop, and an atom's periodic image may be nearer to the guest than the place that is shown. A star marks CCSD(T)'s region.", "unit_cell_ang": [[4.41, 0.0, 0.0], [0.0, 4.41, 0.0], [0.0, 0.0, 2.87]], "supercell_ang": [[0.0, 8.821, 5.74], [8.821, 0.0, -5.74], [0.0, 8.821, -5.74]], "atoms": ["P* 0.00 0.00 0.00 → -0.31 -0.70 -0.37", "Ge* -0.51 3.07 0.00 → -0.30 1.90 0.09", "O* -1.52 0.09 0.00 → -1.58 0.16 0.01", "O* 0.54 0.58 1.32 → 0.46 0.61 1.31", "O* 0.54 0.58 -1.32 → 0.43 0.39 -1.26", "O* 0.82 -1.38 0.00 → 0.95 -1.56 0.01", "O* -1.19 -2.05 -1.43 → -1.05 -1.79 -1.26", "O* 1.18 2.83 0.00 → 1.13 2.88 -0.01", "O* -1.23 2.42 1.46 → -1.19 2.43 1.51", "O* -1.23 2.42 -1.46 → -1.14 2.36 -1.43", "O* -1.60 4.50 0.00 → -1.63 4.56 0.00", "O -1.19 -2.05 1.43 → -1.09 -2.01 1.31", "O 0.52 5.00 -1.40 → 0.56 5.06 -1.45", "O 0.52 5.00 1.40 → 0.58 5.03 1.40", "Ge -0.43 -3.06 0.00 → -0.33 -3.31 0.09", "Ge 2.11 -0.74 1.54 → 2.03 -0.66 1.50", "Ge 2.11 -0.74 -1.54 → 2.19 -0.72 -1.54", "Ge -2.69 3.74 1.52 → -2.55 3.79 1.44", "Ge -2.69 3.74 -1.52 → -2.54 3.77 -1.43", "Ge -2.61 -0.76 -1.50 → -2.81 -0.69 -1.54", "O 2.77 0.08 0.00 → 2.75 0.13 -0.02", "Ge -0.36 1.55 2.90 → -0.34 1.48 2.89", "O -3.39 2.89 0.00 → -3.34 2.86 0.00", "O -1.65 0.16 -2.84 → -1.72 0.16 -2.83", "O 1.07 -1.55 -2.86 → 1.09 -1.56 -2.83", "Ge -2.61 -0.76 1.50 → -2.66 -0.75 1.50", "Ge -0.24 6.06 0.00 → -0.29 5.93 -0.02", "Ge 2.02 3.74 -1.47 → 1.94 3.73 -1.46", "Ge 2.02 3.74 1.47 → 1.96 3.73 1.45", "Ge -0.36 1.55 -2.90 → -0.41 1.56 -2.94", "O -3.36 -1.52 0.00 → -3.37 -1.54 -0.02", "O 1.04 2.83 2.83 → 1.05 2.82 2.85", "O 1.04 2.83 -2.83 → 1.05 2.76 -2.83", "O -1.65 0.16 2.84 → -1.68 0.12 2.84"]}, "run_times": ["r²SCAN single point, in the DFT code, 2 runs (97 atoms): 9 to 11 s each on 16 vCPUs (AMD EPYC).", "HSE06 single point, in the DFT code, 2 runs (97 atoms): 44 to 53 s each on 16 vCPUs (AMD EPYC).", "RPA+ single point on r²SCAN's orbitals, in the DFT code, 2 runs (97 atoms): 1,562 to 1,841 s each on 32 vCPUs (AMD EPYC).", "RPA+ single point on HSE06's orbitals, in the DFT code, 2 runs (97 atoms): 1,982 to 2,184 s each on 32 vCPUs (AMD EPYC).", "CCSD(T) within RPA+ single point on HSE06's orbitals, in the DFT code, 2 runs (97 atoms): 5,550 to 7,933 s each on 60 vCPUs (Intel Xeon)."]}